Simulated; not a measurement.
{"formula": "YAuGe", "space_group": "P6_3mc", "property": "the elastic constants, and the bulk, shear and Young's moduli, in a hybrid", "method": {"name": "small strains in a hybrid, starting from the crystal as relaxed in r²SCANh", "program": "dft", "run_in": "r²SCANh", "as_run": ["The DFT code strained the relaxed crystal in r²SCANh. Its stresses are corrected for a coarse k-mesh by runs of r²SCAN. r²SCAN has next to no gap there, so a second coarse mesh checks that correction. With unscreened exchange a metal's shear constants may be further off."], "by_quantity": ["bulk modulus: r²SCANh, Hill's mean"], "in_general": "The crystal is strained slightly along each independent direction, in the hybrid that relaxed it and its own magnetic order. Each cell's atoms are relaxed on a coarse k-mesh, and r²SCAN's change of stress on a fine one corrects for that, except in a magnetic or correlated insulator, or where a strain nearly closes r²SCAN's gap. The moduli are Hill's means at 0 K. The DFT code relaxes the crystal and each strained cell's atoms, and gives the stresses. Our own scripts combine them and fit the constants.", "caveats": ["Those differ slightly, which adds to the error of any difference between the runs, and can by itself fail a check."]}, "caution": "Some of these results are doubtful; see the notes after them.", "values": {"bulk_modulus_in_GPa": 103, "shear_modulus_in_GPa": 52, "Young's_modulus_in_GPa": 134}, "structure": {"cell": {"a": 4.416, "c": 7.394}, "sites": [["Y", "2a", 0, 0, 0], ["Au", "2b", "1/3", "2/3", 0.2168], ["Ge", "2b", "1/3", "2/3", 0.7931]], "relaxed_in": "r²SCANh", "starting_structure": "a measured one from the Crystallography Open Database"}, "notes_on_the_results": {"notes": ["The DFT code strained the relaxed crystal in r²SCANh. Its stresses are corrected for a coarse k-mesh by runs of r²SCAN. r²SCAN has next to no gap there, so a second coarse mesh checks that correction. With unscreened exchange a metal's shear constants may be further off.", "Elastic constants in GPa (atoms relaxed under strains of about 2%, x along a and y in the plane of a and b): C₁₁ = 196, C₁₂ = 94.0, C₁₃ = 68.5, C₃₃ = 116, C₄₄ = 61.9.", "A polycrystal, by Hill's mean: bulk modulus 103 GPa, shear modulus 52.2 GPa, Young's modulus 134 GPa, Poisson's ratio 0.28.", "With 196 k-points on the coarse mesh in place of 144, the bulk and shear moduli are 103 and 52.9 GPa, and single strains' stiffnesses move by up to 3%.", "Held at r²SCANh's lattice and not its own, and with its atoms relaxed, r²SCAN gives a bulk modulus of 103 GPa and a shear modulus of 50.2 GPa."], "on_the_method": {"caveats": ["With 196 k-points on the coarse mesh in place of 144, the bulk and shear moduli are 103 and 52.9 GPa, and single strains' stiffnesses move by up to 3%."]}}, "run_times": {"this_calculation": ["r²SCAN relaxation in a fixed cell for the elastic constants, 5 runs (6 atoms, 2,025 k-points): from 17 s (3 steps) to 2.7 min (6 steps) on 16 vCPUs (AMD EPYC), summing to 6.1 min.", "r²SCANh relaxation in a fixed cell for the elastic constants, 4 runs (6 atoms, 144 k-points): from 69 s (3 steps) to 3.1 min (4 steps) on 16 vCPUs (AMD EPYC), summing to 8.6 min.", "r²SCAN single point for the elastic constants, 8 runs (6 atoms): from 20 s (144 k-points) to 37 s (196 k-points) on 4 vCPUs (Intel Xeon), summing to 3.8 min.", "r²SCAN single point for the elastic constants, 2 runs (6 atoms, 2,025 k-points): 57 to 59 s each on 4 vCPUs (Intel Xeon).", "r²SCAN single point for the elastic constants, 2 runs (6 atoms, 2,025 k-points): 21 to 36 s each on 16 vCPUs.", "r²SCANh single point for the elastic constants, 4 runs (6 atoms, 196 k-points): 30 to 93 s each on 16 vCPUs (AMD EPYC), summing to 3.7 min.", "Together these used 5.5 vCPU-hours."]}}